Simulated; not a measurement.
{"formula": "MnIn2GaO6", "space_group": "P1", "property": "piezoelectric response", "method": {"name": "r²SCAN+U (U = 1.7 eV on Mn), from the Berry phases and stresses of strained cells, the Born charges and the vibrations at Γ, at 0 K, with those charges from Berry phases, and with the electronic permittivity in HSE06, in its magnetic order", "program": "dft", "known_error": "In our tests of r²SCAN on three crystals like wurtzite, d₃₃ was 2 to 20% from the measured one, and a soft crystal's coefficients, or those whose electrons' and atoms' parts largely cancel, can be much further off; none of those tests was on a magnet."}, "notes": ["The coefficients are the independent ones of one domain, in Voigt's notation, with x along a and y in the plane of a and b. e is for a held strain, and d for a free crystal. Both change sign in the inverted crystal.", "The remaining notes are on the crystal's structure and ground state.", "In our tests on oxides, the gap in r²SCAN with a U missed measured ones by 0.5 eV on average, and was about as often too wide as too narrow.", "r²SCAN+U can choose the wrong magnetic order, or give one to a crystal that really has none."], "caution": "Some of these results are doubtful; see the notes after them.", "values": {"largest_longitudinal_e_C_per_m2": 1.96, "largest_longitudinal_d_pC_per_N": 10.1, "largest_shear_d_pC_per_N": 12.0, "size_of_hydrostatic_d_pC_per_N": 7.1, "largest_longitudinal_g_mV_m_per_N": 58.6, "largest_thickness_coupling_k2_percent": 9.8, "largest_shear_thickness_coupling_k2_percent": 4.7, "largest_clamped_film_e31f_C_per_m2": 0.83, "largest_harvesting_figure_GPa": 5.1, "e_C_per_m2": {"e11": -0.33, "e12": 0.15, "e13": -0.24, "e14": 0.07, "e15": -0.26, "e16": -0.11, "e21": -0.02, "e22": -0.22, "e23": -0.17, "e24": -0.25, "e25": -0.01, "e26": 0.18, "e31": -0.7, "e32": -0.44, "e33": -1.75, "e34": -0.55, "e35": -0.07, "e36": -0.06}, "d_pC_per_N": {"d11": -1.7, "d12": 1.8, "d13": -1.4, "d14": 0.4, "d15": -4.2, "d16": -1.5, "d21": 0.1, "d22": -0.4, "d23": -0.5, "d24": -3.6, "d25": 0.0, "d26": 2.2, "d31": -1.0, "d32": 2.4, "d33": -8.3, "d34": -8.4, "d35": -3.0, "d36": -0.5}}, "structure": {"cell": {"a": 5.204, "b": 5.278, "c": 5.481, "alpha": 62.02, "beta": 89.69, "gamma": 61.61}, "sites": [["Mn", "1a", 0, 0, 0], ["In", "1a", 0.2127, 0.5654, 0.6409], ["In", "1a", 0.7158, 0.563, 0.1394], ["Ga", "1a", 0.4979, 0.9966, 0.4933], ["O", "1a", 0.1308, 0.0841, 0.2827], ["O", "1a", 0.2781, 0.0815, 0.7964], ["O", "1a", 0.402, 0.4488, 0.3183], ["O", "1a", 0.6161, 0.5213, 0.776], ["O", "1a", 0.7864, 0.837, 0.2881], ["O", "1a", 0.8882, 0.8326, 0.8006]], "relaxed_in": "r²SCAN+U (U = 1.7 eV on Mn)", "starting_structure": "a calculated one from the Alexandria database"}, "ground_state": {"method": "r²SCAN+U", "program": "dft", "energy_above_hull_meV_per_atom": 57, "magnetic_order": "antiferromagnetic", "kind_of_order_is_decided_in_this_method": false}, "notes_on_the_results": {"notes": ["Those differ slightly, which adds to the error of any difference between the runs, and can by itself fail a check.", "Perturbation theory here doesn't take r²SCAN with spin, so the electronic permittivity, on which k² and g rest in part, is HSE06's. The field's k-mesh was a little too coarse. So HSE06's response is corrected by half of the change that PBEsol+U shows from that mesh to a converged one, since HSE06's electronic permittivity changed by about that share in our tests. Uncorrected, the mean electronic permittivity is 4.46. In our tests HSE06's electronic permittivity was 5% below the measured one in MnO, and 7 to 25% below PBEsol+U's in four oxides.", "Elastic constants, with the atoms free and no field: C₁₁ = 309, C₁₂ = 158, C₁₃ = 106, C₂₂ = 308, C₂₃ = 107, C₃₃ = 229, C₄₄ = 68.3, C₅₅ = 75.3 and C₆₆ = 85.5 GPa, among others.", "The longitudinal e is largest in size along (x, y, z) = (0.09, 0.29, 0.95), at −1.96 C/m². Of that, −0.01 comes from the electrons with the atoms held, and −1.95 from the atoms' shifts.", "A plate's most nearly longitudinal thickness vibration has a coupling k² of up to 9.8%, with the plate's normal along (x, y, z) = (0.14, 0.25, 0.96). Along it, the static permittivity with the cell held is 17.5, and the stiffness against stretching is 228 GPa. A shear thickness vibration's k² is up to 4.7%, with the normal along (x, y, z) = (−0.04, −0.34, 0.94). Its motion is along (x, y, z) = (0.24, 0.91, 0.33), with an e of 0.70 C/m² in size and a stiffness at zero field of 67.0 GPa. The static permittivity along that normal is 16.5.", "In a film that its substrate holds in the plane, the transverse coefficient e₃₁,f, which is the charge on its faces for a stretch in the plane, is up to 0.83 C/m² in size, with the film's normal along (x, y, z) = (0.00, −0.64, 0.77). With that normal, e₃₁,f is −0.83 C/m² for a stretch along (x, y, z) = (0.38, 0.71, 0.59), against −0.27 for one across that. Of the −0.83, −0.01 comes from the electrons with the atoms held, and −0.82 from the atoms' shifts. The harvesting figure e₃₁,f²/ε is up to 5.1 GPa, with the normal along (x, y, z) = (−0.09, −0.65, 0.75), where the film's relative permittivity is 15.1.", "In size, the largest longitudinal d is 10.1 pC/N, along (x, y, z) = (0.19, 0.28, 0.94). The largest voltage coefficient g of a plate with electrodes on its faces, which is d over the free crystal's permittivity, both along its normal, is 58.6 mV m/N, along (x, y, z) = (0.12, 0.35, 0.93). The largest shear coefficient of any cut is 12.0 pC/N in size, with the field along (x, y, z) = (0.19, −0.36, 0.91), and the shear in a plane that contains the field. The hydrostatic coefficient, which is the polarisation that an equal pressure on all sides gives, is 7.1 pC/N in size.", "For comparison, the crystal was relaxed again and calculated wholly in PBEsol, with a U of 3.9 eV on Mn. Its volume there is 0.2% larger. Its gap on the k-mesh is then 1.40 eV. That gives a largest longitudinal e of 1.78 C/m² and d of 9.8 pC/N. That relaxation, and any run in PBEsol with phonons or Berry phases, count in this record's times, but not in its values.", "The remaining notes are on the crystal's structure and ground state.", "The magnetic order is undecided, since the lowest states are too close to rank with confidence.", "The gap depends on the order: in r²SCAN+U and on the same k-points, another state, with a net moment of 4.0 μB per formula unit, has a gap that is 0.30 eV narrower."]}, "run_times": {"this_property": ["r²SCAN+U finite-difference Γ-point phonons with their ground state (20 atoms, 75 k-points, spin-polarised): 15 min on 16 vCPUs (Intel Xeon).", "r²SCAN+U single point with Berry-phase polarisation, 74 runs (20 atoms, spin-polarised): from 21 s to 95 s (both of those: 144 k-points) on 16 vCPUs, summing to 64 min.", "HSE06 single point (20 atoms, 24 k-points, spin-polarised): 7.2 min on 16 vCPUs (Intel Xeon).", "HSE06 DFPT permittivity and Born charges with their ground state (20 atoms, 24 k-points, spin-polarised): 26 min on 32 vCPUs (Intel Xeon).", "PBEsol+U single point, 6 runs (20 atoms, spin-polarised): from 15 s (24 k-points, light settings) to 36 s (48 k-points) on 4 vCPUs (Intel Xeon), summing to 2.3 min.", "PBEsol+U single point, 2 runs (20 atoms, 168 k-points, spin-polarised): 25 to 30 s each on 16 vCPUs.", "PBEsol+U search for the lowest filling of the orbitals, 3 runs (20 atoms, 12 k-points, spin-polarised, light settings): 14 to 18 s each on 4 vCPUs (Intel Xeon), summing to 47 s.", "PBEsol+U single point with band energies, 4 runs (20 atoms, 168 k-points, spin-polarised): from 14 s to 53 s (both of those: bands at 22 k-points) on 16 vCPUs, summing to 2.5 min.", "PBEsol+U DFPT permittivity and Born charges with their ground state (20 atoms, 24 k-points, spin-polarised): 2.6 min on 16 vCPUs (Intel Xeon).", "PBEsol+U DFPT permittivity and Born charges with their ground state (20 atoms, 108 k-points, further k-points of its own for the field's response, spin-polarised): 4.8 min on 16 vCPUs (Intel Xeon).", "PBEsol+U relaxation (20 atoms, 48 k-points, spin-polarised, 7 steps): 29 s on 16 vCPUs (Intel Xeon).", "PBEsol+U DFPT Γ-point phonons, permittivity and Born charges with their ground state (20 atoms, 108 k-points, further k-points of its own for the field's response, spin-polarised): 5.9 min on 16 vCPUs (Intel Xeon).", "PBEsol+U single point with Berry-phase polarisation, 13 runs (20 atoms, 168 k-points, spin-polarised): 22 to 42 s each on 16 vCPUs, summing to 7.4 min.", "Together these used 44 vCPU-hours."]}}